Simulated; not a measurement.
{"formula": "SbAsTeSe2", "space_group": "R3m", "property": "Mössbauer parameters", "of": {"nucleus": "121Sb"}, "method": {"name": "r²SCAN+rVV10", "program": "dft", "known_error": "In our tests its isomer shifts missed 16 measured ones by 0.5 mm/s on average, and its quadrupole couplings missed 83 measured ones of various elements, three of them Sb's, by 10% in the median."}, "notes": ["The parameters are for atoms at rest. Velocities are for the γ ray of 37.13 keV. The coupling is eQVzz, for the ground level's tabulated quadrupole moment Q of −543 mb (Stone, IAEA, INDC(NDS)-0833, 2021).", "The isomer shift is against InSb, from the density at the nucleus by a straight line that is fitted to the measured shifts of 16 sites. In our tests that line put InSb itself at +0.47 mm/s, and not at zero. How well it ranks similar crystals hasn't been tested.", "Spin–orbit coupling is left out, which can move the gradients at and beside Sb and Te. In our tests it moved some heavy elements' by next to nothing, and Bi's in Bi₂Se₃ by over half.", "The remaining notes are on the crystal's structure and ground state.", "The ground state's two gaps alone don't show whether spin–orbit coupling has inverted the bands.", "Without spin–orbit coupling, a narrow gap in r²SCAN+rVV10 of a compound of Sb, Te, Hg or Tl can be too wide as well as too narrow.", "With spin–orbit coupling a gap in r²SCAN+rVV10 is usually too narrow, unless the bands are inverted, so it needn't be nearer the real one than the gap without."], "values": {"sites": {"Sb": {"isomer_shift_mm_per_s": -7.12, "quadrupole_coupling_mm_per_s": 0.04, "Vzz_1e21_V_per_m2": -0.083, "asymmetry": 0, "Vzz_axis": "along c"}}}, "structure": {"cell": {"a": 3.994, "c": 29.117}, "sites": [["Sb", "3a", 0, 0, 0], ["As", "3a", 0, 0, 0.2115], ["Te", "3a", 0, 0, 0.8235], ["Se", "3a", 0, 0, 0.3875], ["Se", "3a", 0, 0, 0.6035]], "relaxed_in": "r²SCAN+rVV10", "starting_structure": "a calculated one, made by putting other elements into a structure from the Materials Project or the Crystallography Open Database and relaxing it with the learned potential PET-OMat"}, "ground_state": {"method": "r²SCAN+rVV10", "program": "dft", "energy_above_hull_meV_per_atom": 6, "magnetic_order": "none"}, "notes_on_the_results": {"notes": ["By Löwdin's projections, Sb's valence shell holds 1.92 s and 2.48 p electrons, of which the p orbital along the axis of Vzz holds 0.82 electrons, and the two across it 0.83 each on average. These counts move charge from anions to cations, so they compare only between sites with like neighbours, and to about 0.03 electron. In our tests an imbalance of under 0.2 electron followed the gradient poorly. In a few test crystals an s electron was worth about −19 mm/s of shift, and a p electron +1."]}, "run_times": {"this_property": ["r²SCAN+rVV10 single point with electric field gradients (5 atoms, 392 k-points): 12 s on 4 vCPUs (AMD EPYC).", "r²SCAN+rVV10 single point (5 atoms, 392 k-points): 17 s on 4 vCPUs (AMD EPYC).", "Together these used 1.9 vCPU-minutes."]}}